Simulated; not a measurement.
{"formula": "Y3FeSe", "space_group": "P2_1/m", "property": "plasma frequency and Fermi velocity", "method": {"name": "r²SCAN", "program": "The DFT code and BoltzTraP2 26.3.1", "known_error": "In our tests on 28 metals, its plasma frequencies missed the measured ones by 13% in the median and were mostly too high, most of all in the magnets Fe and FeSn, at 1.7 and 2.6 times the measured."}, "notes": ["BoltzTraP2 interpolated the bands from 315 irreducible k-points. The sums over the Fermi surface are at 300 K, without spin–orbit coupling. The plasma frequency is Drude's, unscreened. All electrons are taken to have one mean free path λ, which isn't calculated. Correlations that make electrons heavier are left out.", "These are the figures of the magnetic order that is given, and can change much with that order.", "The remaining notes are on the crystal's structure and ground state.", "r²SCAN can give a metal moments that are too large, or that the real one lacks, and can choose the wrong order."], "values": {"plasma_frequency_eV": 1.31, "rms_fermi_velocity_1e5_m_per_s": 1.77, "resistivity_times_mean_free_path_1e-16_ohm_m2": 57.4, "lowest_plasma_frequency_eV": 0.79, "highest_plasma_frequency_eV": 1.93, "resistivity_times_mean_free_path_along_best_axis_1e-16_ohm_m2": 27.9, "resistivity_times_mean_free_path_along_worst_axis_1e-16_ohm_m2": 141}, "structure": {"cell": {"a": 8.433, "b": 3.738, "c": 8.461, "beta": 110.19}, "sites": [["Y", "2e", 0.0787, 0.25, 0.2464], ["Y", "2e", 0.3048, 0.25, 0.9559], ["Y", "2e", 0.6582, 0.25, 0.3876], ["Fe", "2e", 0.071, 0.25, 0.5833], ["Se", "2e", 0.6335, 0.25, 0.736]], "relaxed_in": "r²SCAN", "starting_structure": "a calculated one from the Alexandria database"}, "ground_state": {"method": "r²SCAN", "program": "dft", "energy_above_hull_meV_per_atom": 86, "magnetic_order": "antiferromagnetic"}, "notes_on_the_results": {"notes": ["The plasma frequency is 1.93 eV along b, 0.88 at 11° from [10−1] and 0.79 at 11° from [101], with a root mean square of 1.31. On their own k-mesh, these sums have 0.52 states per eV and atom at the Fermi level.", "The resistivity times λ is 27.9 × 10⁻¹⁶ Ω m² along b, 106 along c and 141 normal to the bc plane, with a harmonic mean of 57.4."]}, "run_times": {"this_property": ["r²SCAN single point with band energies, 5 runs (20 atoms, 198 k-points, spin-polarised): from 81 s (bands at 52 k-points) to 2.7 min (bands at 320 k-points) on 16 vCPUs (AMD EPYC), summing to 11 min.", "BoltzTraP2, band interpolation and Boltzmann transport, 3 runs (20 atoms, 22 bands): from 3 s (52 irreducible k-points) to 4 s (315 irreducible k-points) on 4 vCPUs (Intel Xeon), summing to 10 s.", "Together these used 2.9 vCPU-hours."]}}